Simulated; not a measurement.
{"formula": "C17H16Br2N2", "space_group": "P-1", "property": "Bader charges", "method": {"name": "r²SCAN+rVV10, with Bader's analysis of the density", "program": "our DFT code", "known_error": "In our tests on over 100 crystals, our DFT code's and VASP's mean charges of an element differed by 0.01 e in the median, and by about 0.3 e at most, in perchlorates, where our DFT code's match a calculation with all the electrons."}, "notes": ["Sites are numbered by element in the order of the structure's list, and are given only where an element's atoms differ by 0.05 e or more.", "A Bader charge is not an oxidation state: in a salt it's usually smaller, and in an alloy it also counts how the atoms share the space.", "Our own script averages the atoms' charges, and gives any maximum of the density on a bond between two like atoms of a non-metal or metalloid to those atoms.", "The remaining notes are on the crystal's structure and ground state.", "In a crystal of molecules, the gap in r²SCAN+rVV10 was typically 35 to 45% narrower than by G₀W₀ in our tests."], "values": {"mean_charges_e": {"C": 0.1, "H": 0.04, "N": -1.11, "Br": -0.11}, "charges_of_unlike_sites_e": {"C1": 0.65, "C2": 0.35, "C3": 0.02, "C4": 0.35, "C5": -0.04, "C6": -0.12, "C7": -0.03, "C8": -0.03, "C9": 0.34, "C10": 0.04, "C11": 0.34, "C12": 0.04, "C13": -0.04, "C14": -0.01, "C15": -0.01, "C16": -0.02, "C17": -0.13, "H1": 0.06, "H2": 0.04, "H3": 0.05, "H4": 0.06, "H5": 0.04, "H6": 0.03, "H7": 0.01, "H8": 0.05, "H9": 0.02, "H10": 0.04, "H11": 0.1, "H12": 0.04, "H13": 0.05, "H14": 0.04, "H15": 0.05, "H16": 0.04}, "mean_basin_volumes_Å3": {"C": 9.6, "H": 6.5, "N": 11.6, "Br": 35.8}}, "structure": {"cell": {"a": 6.77, "b": 9.824, "c": 11.941, "alpha": 99.58, "beta": 95.97, "gamma": 108.55}, "sites": [["C", "2i", 0.0022, 0.449, 0.3261], ["C", "2i", 0.0474, 0.3222, 0.6419], ["C", "2i", 0.0445, 0.6846, 0.1141], ["C", "2i", 0.0903, 0.6008, 0.1899], ["C", "2i", 0.1503, 0.7286, 0.4472], ["C", "2i", 0.1787, 0.7286, 0.0375], ["C", "2i", 0.2008, 0.8586, 0.5285], ["C", "2i", 0.2759, 0.5665, 0.1891], ["C", "2i", 0.2848, 0.6458, 0.4488], ["C", "2i", 0.3588, 0.6898, 0.0288], ["C", "2i", 0.3447, 0.495, 0.2813], ["C", "2i", 0.3847, 0.9148, 0.6102], ["C", "2i", 0.4027, 0.6088, 0.1074], ["C", "2i", 0.4295, 0.0525, 0.6983], ["C", "2i", 0.4754, 0.7018, 0.5266], ["C", "2i", 0.4985, 0.7342, 0.9426], ["C", "2i", 0.4783, 0.1658, 0.3965], ["H", "2i", 0.0305, 0.6542, 0.735], ["H", "2i", 0.0577, 0.231, 0.6807], ["H", "2i", 0.0954, 0.5702, 0.6073], ["H", "2i", 0.0954, 0.2846, 0.8838], ["H", "2i", 0.0925, 0.9199, 0.5283], ["H", "2i", 0.1869, 0.3584, 0.6008], ["H", "2i", 0.3029, 0.0977, 0.6864], ["H", "2i", 0.319, 0.379, 0.2474], ["H", "2i", 0.366, 0.3024, 0.0471], ["H", "2i", 0.4116, 0.6862, 0.8548], ["H", "2i", 0.4179, 0.3604, 0.4703], ["H", "2i", 0.4439, 0.032, 0.7856], ["H", "2i", 0.4219, 0.8641, 0.3067], ["H", "2i", 0.4424, 0.1467, 0.0489], ["H", "2i", 0.4542, 0.4192, 0.8929], ["H", "2i", 0.5135, 0.5489, 0.3135], ["N", "2i", 0.0508, 0.4446, 0.7321], ["N", "2i", 0.2261, 0.503, 0.3771], ["Br", "2i", 0.1127, 0.8515, 0.9427], ["Br", "2i", 0.215, 0.0913, 0.2928]], "relaxed_in": "r²SCAN+rVV10", "starting_structure": "a measured one from the Crystallography Open Database"}, "ground_state": {"method": "r²SCAN+rVV10", "program": "our DFT code", "energy_above_hull_meV_per_atom": 248, "magnetic_order": "none"}, "notes_on_the_results": {"notes": ["The remaining notes are on the crystal's structure and ground state.", "Its volume ends 5% smaller than in the measured structure from which it began. The calculation leaves out thermal and zero-point expansion."]}, "run_times": {"this_property": ["Our DFT code, r²SCAN+rVV10 single point with Bader charges (74 atoms, 72 k-points): 78 s on 16 vCPUs (Intel Xeon)."]}}